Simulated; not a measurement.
{"formula": "Au7P10I", "space_group": "P-31m", "property": "Seebeck coefficient against doping and temperature", "of": {"carriers": "holes"}, "method": {"name": "Boltzmann equation at a constant relaxation time, on r²SCAN's bands with spin–orbit coupling", "program": "The DFT code and BoltzTraP2 26.3.1", "known_error": "In our tests on 18 doped crystals with gaps under 1 eV in r²SCAN, it missed 76 measured coefficients by 24 μV/K in the median, and nine in ten by under 100. Our checks add no k-points between the lines that a note describes, so a value can occasionally be off by several times what they show, above all where many bands cross near an edge, as in a supercell."}, "notes": ["The undoped values hang on the gap, and the coefficient above all on the assumption that electrons and holes have the same relaxation time. At 300 K they hold only for a perfect crystal, since a real one's defects can outnumber so few carriers.", "Each mass is that of one parabolic band with as many holes and the same conductivity or Seebeck coefficient. Those are of the holes alone, and count the undoped crystal's own among them.", "The values without an axis are for grains of all orientations side by side.", "While one sign of carrier conducts, the coefficient depends on how the relaxation time changes with energy, and not on its length. The second set of values has scattering in proportion to the density of states, which in doped crystals missed measurements by more, nearly always falling short, and sometimes had the wrong sign.", "The highest power factor is sought among the dopings of 10¹⁷ to 10²¹ per cm³ that give the coefficient the carriers' own sign, and leave the Fermi level within 0.5 eV of the gap.", "Doping only moves the Fermi level in the static crystal's bands, which is crude at 10²¹ per cm³. Phonon drag and polarons are left out, and whether the crystal can be so doped or so heated isn't calculated.", "The remaining notes are on the crystal's structure and ground state.", "With spin–orbit coupling a gap in r²SCAN is usually too narrow, so it needn't be nearer the real one than the gap without."], "caution": "Some of these results are doubtful; see the notes after them.", "structure": {"cell": {"a": 6.236, "c": 11.148}, "sites": [["Au", "2c", "1/3", "2/3", 0], ["Au", "2e", 0, 0, 0.2782], ["Au", "3g", 0.5, 0, 0.5], ["P", "4h", "1/3", "2/3", 0.2079], ["P", "6k", 0.375, 0, 0.301], ["I", "1a", 0, 0, 0]], "relaxed_in": "r²SCAN", "starting_structure": "a measured one from the Crystallography Open Database"}, "values": {"net_doping_per_cm3": [1e+18, 1e+19, 1e+20, 1e+21], "seebeck_coefficient_microvolt_per_K": {"300 K": [615, 417, 223, 50], "600 K": [414, 476, 282, 86], "900 K": [-123, 224, 308, 116]}, "seebeck_coefficient_with_scattering_by_density_of_states_microvolt_per_K": {"300 K": [567, 370, 182, 38], "600 K": [-351, 395, 252, 67], "900 K": [-340, -296, 229, 92]}, "seebeck_coefficient_by_axis_microvolt_per_K": {"a": {"300 K": [616, 418, 224, 49], "600 K": [515, 477, 281, 84], "900 K": [5, 320, 308, 112]}, "c": {"300 K": [597, 400, 215, 61], "600 K": [-270, 455, 299, 119], "900 K": [-375, -261, 310, 171]}}, "conductivity_over_relaxation_time_1e18_per_ohm_m_s": {"300 K": [0.039, 0.39, 3.8, 28], "600 K": [0.042, 0.3, 2.9, 23], "900 K": [0.36, 0.37, 2.3, 18]}, "conductivity_over_relaxation_time_by_axis_1e18_per_ohm_m_s": {"a": {"300 K": [0.056, 0.56, 5.4, 40], "600 K": [0.055, 0.43, 4.2, 32], "900 K": [0.35, 0.47, 3.3, 26]}, "c": {"300 K": [0.0055, 0.054, 0.49, 4.1], "600 K": [0.016, 0.043, 0.41, 3.5], "900 K": [0.36, 0.18, 0.38, 3.3]}}, "undoped_seebeck_coefficient_microvolt_per_K": {"300 K": -190, "600 K": -159, "900 K": -162}, "undoped_seebeck_coefficient_with_scattering_by_density_of_states_microvolt_per_K": {"300 K": -930, "600 K": -491, "900 K": -336}, "undoped_seebeck_coefficient_by_axis_microvolt_per_K": {"a": {"300 K": 175, "600 K": 27, "900 K": -44}, "c": {"300 K": -922, "600 K": -508, "900 K": -375}}, "undoped_conductivity_over_relaxation_time_1e18_per_ohm_m_s": {"300 K": 5.6e-05, "600 K": 0.036, "900 K": 0.38}, "undoped_conductivity_over_relaxation_time_by_axis_1e18_per_ohm_m_s": {"a": {"300 K": 5.6e-05, "600 K": 0.035, "900 K": 0.36}, "c": {"300 K": 5.5e-05, "600 K": 0.037, "900 K": 0.4}}, "undoped_carriers_of_each_sign_per_cm3": {"300 K": 530000000000000.0, "600 K": 3.6e+17, "900 K": 4.1e+18}, "fermi_level_below_the_valence_band_top_eV": {"300 K": [-0.12, -0.06, 0.0, 0.12], "600 K": [-0.3, -0.18, -0.06, 0.1], "900 K": [-0.38, -0.31, -0.14, 0.08]}, "conductivity_mass_in_electron_masses": {"300 K": [0.72, 0.72, 0.75, 1.0], "600 K": [0.93, 0.93, 0.96, 1.3], "900 K": [1.2, 1.2, 1.2, 1.6]}, "seebeck_mass_in_electron_masses": {"300 K": [2.6, 2.6, 2.5, 1.7], "600 K": [2.1, 2.1, 2.0, 1.5], "900 K": [1.8, 1.8, 1.8, 1.4]}, "highest_power_factor_over_relaxation_time_1e10_W_per_m_K2_s": {"300 K": 21, "600 K": 30, "900 K": 32}, "doping_at_that_power_factor_per_cm3": {"300 K": 2e+20, "600 K": 3e+20, "900 K": 4e+20}, "seebeck_coefficient_at_that_power_factor_microvolt_per_K": {"300 K": 165, "600 K": 187, "900 K": 191}, "gap_of_these_bands_eV": 0.57}, "ground_state": {"method": "r²SCAN", "program": "dft", "energy_above_hull_meV_per_atom": 0, "magnetic_order": "none"}, "notes_on_the_results": {"notes": ["The undoped crystal's own electrons and holes change the coefficient by 10 μV/K or more up to 10¹⁸ per cm³ at 600 K and up to 10¹⁹ at 900 K, and the second set's often at heavier doping and lower temperature too. Those values, of which some even have their sign reversed, hang on the gap, and on giving electrons and holes the same relaxation time. r²SCAN usually makes a gap too narrow. HSE06 gives these bands a gap of 0.83 eV.", "The bands have a gap of 0.57 eV, against a gap of 0.68 eV without spin–orbit coupling.", "Within 0.3 eV of their top, the valence bands have maxima at M (3 valleys), at A (one valley, 0.01 eV lower), at A (one valley, 0.19 eV lower) and at a point near k = (0.33, 0.33, 0.14) (2 valleys, 0.28 eV lower). Here k is in the reciprocal axes of the conventional cell. Valleys with a barrier of under 15 meV between them count as one. Where two bands cross, the interpolation can make the crossing look like a valley.", "The sums count the calculated bands' states within 1.2 eV of the band edges, with BoltzTraP2's limit on the Fermi function's argument (fd._FD_XMAX) set to 60. For the second set, our script finds the mean squared velocity at each energy in bins of 0.005 meV, on up to eight randomly shifted k-meshes.", "BoltzTraP2 interpolated the bands from 234 k-points that symmetry leaves distinct, and misses further points near the edges by about 1 meV. The crystal's lattice planes lie up to 11.1 Å apart, so each k-point near a band edge was put on a line of 16 across the zone, at right angles to those planes. As a check, the sums were repeated with lines of half as many, and with a Fourier series that is smoother from one line to the next, each time with other random shifts. That changes the given tables of Seebeck coefficients and conductivities by 3% or less, with a coefficient's size taken as at least 86 μV/K and at most 500.", "The remaining notes are on the crystal's structure and ground state.", "In our tests on compounds of Rh, Ir, Pd, Pt or Au with oxygen or a halogen, so narrow a gap in r²SCAN was typically 45 to 65% narrower than HSE06's, which may itself be too wide."]}, "run_times": {"this_property": ["r²SCAN+SOC single point with band energies, 3 runs (18 atoms, 75 k-points): from 33 s (bands at 24 k-points) to 38 s (bands at 63 k-points) on 16 vCPUs (Intel Xeon), summing to 1.8 min.", "r²SCAN+SOC single point with band energies (18 atoms, 75 k-points, bands at 143 k-points): 2.9 min on 16 vCPUs (Intel Xeon).", "BoltzTraP2, band interpolation and Boltzmann transport, 3 runs (18 atoms, 12 bands): from 14 s to 24 s (both of those: 234 irreducible k-points) on 4 vCPUs (AMD EPYC), summing to 54 s.", "BoltzTraP2, band interpolation and search for valleys (18 atoms, 12 bands, 97 irreducible k-points): 2 s on 4 vCPUs (Intel Xeon).", "Together these used 78 vCPU-minutes."]}}